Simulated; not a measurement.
{"fragment": "CH", "formula": "CH", "covered_by": "N*, 16 in the cell, or 11.8 a nm²", "face": "Mo₃Si(110)", "about": "Part of a network of reactions for the thermal atomic layer deposition of Mo3Si on itself. The slab was cut from the crystal at rev-vdW-DF2's lattice (a = 4.891 Å), and is 6.7 Å thick, with its lowest 44% of atoms held and Si outermost. In rev-vdW-DF2 it had the lowest surface energy of 15 endings of 5 low-index faces that aren't polar, each in its smallest cell, at chemical potentials midway between those of the film's equilibria with its two neighbouring solids. In rev-vdW-DF2's tests of this slab with Cl, CO and an adatom, a finer k-mesh than the energies' moved an energy of adsorption by up to 0.008 eV (0.5%), a wider cell (where the site was the same) by 0.005 eV (0.3%), and more held layers by 0.05 eV (3.1%), where the percentages are of those energies' mean size.", "method": "Plane-wave PAW DFT in our DFT code. rev-vdW-DF2 made the structures and vibrations, from starts that learned potentials proposed, and r²SCAN+rVV10, optB88-vdW and RPBE are single points on those structures. optB88-vdW is close kin to rev-vdW-DF2, so their agreement shows little. RPBE has no dispersion, so it binds large fragments too weakly, to the slab and to each other. A star marks what is adsorbed. Energies are electronic, with no zero-point energy unless they say so. PET-MAD ran with D3 dispersion. The slab is Mo48Si24, with its lowest 32 atoms held, in a cell of 1.35 nm² by 22.5 Å, with a dipole correction. Its k-mesh is 2×2 shifted for structures and 3×3 shifted for energies, which are extrapolated from a Gaussian smearing of 0.2 eV. Each energy had a search for lower electronic states. rev-vdW-DF2's also tested for a magnet, and the other methods have spin only where it found one. In a bond or a structure the slab's atoms are marked (s) and the layer's (l), and z is from the slab's highest atom under the layer alone. Atoms count as bonded within 1.22 times the sum of their covalent radii plus 0.1 Å, and hollows of different stacking aren't told apart. Wavenumbers are with the slab held still, so by the reduced mass the stretch of a bond to one of its atoms is too low, by up to about half where that atom is much the lighter. The layer is held still too, so the stretch of a heavy atom's bond to one of its light atoms can be several times too low. The layer's copies are spectators, and whatever the equation names is added to them. Every structure has that same count, which stay whole on the slab but are arranged anew, and its energy is taken against the layer alone, as its own search arranged it, which needn't be the lowest way. What is added can squeeze the spectators into the rest of a small cell, which can cost more than on a wide face at this coverage. Only a metal atom that is added, bare or in a complex, may bond to spectators, and not if one of its ligands is their like. Any other bond to one counts as another species, and so as another step. Whether such a layer would form, or last at a process's temperature, isn't tested here.", "the_layer_alone_in_rev-vdW-DF2": {"copies_by_their_bonds": {"N to 2 Mo and 2 Si": 7, "N to 2 Mo and 1 Si": 3, "N to 4 Mo": 2, "N to 1 Mo and 1 Si": 2, "N to 3 Mo and 1 Si": 2}, "copies_under_a_slab_atom": 1, "it_rebuilds_the_face": "It moves atoms of the slab by up to about 1.5 Å."}, "known_errors": ["Against 9 binding energies of H, O and small molecules on Ru, Rh and Ir, derived from measurements, the mean absolute error was 0.33 eV (29% of the mean size) in rev-vdW-DF2, 0.49 (43%) in r²SCAN+rVV10, 0.33 (29%) in optB88-vdW and 0.29 (25%) in RPBE. In rev-vdW-DF2, all of them were too strong. RPBE's error is mostly that of NH₃ and two alkanes, which it binds too weakly or not at all. In rev-vdW-DF2, 7 differences between them of over 0.2 eV (0.61 on average) were 25% off, and 100% had the right sign. So rev-vdW-DF2 missed our pass mark (0.2 eV and 25%, with differences under 50% off and 85% right in sign). Trends between faces are barely tested. No measured case had a halogen, a precursor or a large ligand, or was on Mo or a compound.", "That check is of clean faces. Among spectators only two values were checked, water's binding among O on Ru and CO's barrier to burning among O on Rh (with 0.44 of a layer, against the measured 0.5), and the mean absolute error was 0.18 eV (20% of the mean size) in rev-vdW-DF2, 0.33 (37%) in r²SCAN+rVV10, 0.18 (21%) in optB88-vdW and 0.27 (30%) in RPBE. These are too few for a pass.", "A lower arrangement may exist. A fragment that is no step's reactant has seldom had such a start.", "Of 161 random states and tops on covered faces, a search twice as long from another seed found one lower by over 0.1 eV for 29 (18%), by 1.12 eV at most, and only a higher one for 25. It found one for 1 of the 2 that had none.", "In 14 random cases with no spin in the narrower cells, VASP's r²SCAN+rVV10 gave the saddles' heights over their two ends within 0.008 eV of this program's on average (1.0% of their mean size), and 0.04 eV at worst."], "search": "The learned potential PET-MAD relaxed 120 starts, and then 64 changes to the lowest. Some were set aside, as it bonded to a spectator (27 starts); two spectators came within bonding distance (20 starts); one of the slab's atoms left its site (1 start). Another learned potential relaxed the lowest again. DFT relaxed 4 of the proposed structures.", "reaction": "CH4(g) → CH* + 1.5 H2(g)", "its_energy_eV": {"covered": {"rev-vdW-DF2": 0.79, "r²SCAN+rVV10": 0.58, "optB88-vdW": 0.81, "RPBE": 1.12, "range": "0.54 eV, 65% of their mean size (0.23 eV without RPBE)", "signs": "agree"}, "clean": {"rev-vdW-DF2": 1.29, "r²SCAN+rVV10": 1.47, "optB88-vdW": 1.32, "RPBE": 1.67}}, "rise_from_the_clean_face_eV": {"rev-vdW-DF2": -0.5, "r²SCAN+rVV10": -0.89, "optB88-vdW": -0.5, "RPBE": -0.55, "range": "0.39 eV, 64% of their mean size (0.39 eV without RPBE)", "signs": "agree"}, "in_rev-vdW-DF2": {"bonded": "C to 1 Mo and 2 Si", "bonded_on_the_clean_face": "C to 2 Mo and 1 Si", "bonds_to_the_slab_Å": {"C1–Si(s)": [1.83, 1.85], "C1–Mo(s)": [2.32]}, "own_bonds_Å": {"C1–H2": 1.1}, "bader_charge_e": -1.75, "bader_charges_e": {"C1": -1.82, "H2": 0.07}, "work_function_eV": {"the_layer_alone": 5.0, "with_it": 5.1}, "wavenumbers_cm-1": "357 605 650 711 923 3015", "to_the_nearest_spectators_Å": ["C1–N(l) 3.07", "C1–N(l) 3.18", "C1–N(l) 3.19"], "structure_Å": "C1 0.00 0.00 0.48; H2 -0.10 -0.40 1.50; Mo(s) 0.25 -1.43 -1.33; Si(s) 1.58 0.73 -0.13; Si(s) -1.36 0.74 -0.49; N(l) 1.45 2.20 -1.10; N(l) -2.02 2.35 -0.24; N(l) -2.91 -0.04 -0.83"}, "notes_on_the_results": {"doubts": ["CH*, with the layer, moves an atom of the slab by about 1.55 Å, so it doesn't simply lie on the face as that was cut."]}, "run_times": ["a search for a fragment's layers with the learned potential PET-MAD (100 atoms): 3,204 s on 16 vCPUs (AMD EPYC).", "anneals by molecular dynamics, and relaxations with a learned potential, and not DFT (88 atoms): 120 s on one shared H100.", "relaxations with a learned potential, and not DFT, 2 runs (88 to 90 atoms): 1 to 2 s each on one shared H100.", "rev-vdW-DF2 relaxation of a slab in our DFT code, 9 runs (88 to 90 atoms): 92 to 179 s each on 16 vCPUs (AMD EPYC, Intel Xeon).", "rev-vdW-DF2 single point on a slab in our DFT code, with a search for lower electronic states, 3 runs (88 to 90 atoms): 44 to 724 s each on 16 vCPUs (AMD EPYC, Intel Xeon).", "a search for a fragment's poses with the learned potential PET-MAD (74 atoms): 125 s on 16 vCPUs (AMD EPYC).", "a search for a fragment's poses among spectators with the learned potential PET-MAD (90 atoms): 861 s on 16 vCPUs (AMD EPYC).", "r²SCAN+rVV10 single point on a slab in our DFT code, with a search for lower electronic states, 2 runs (88 to 90 atoms): 195 to 256 s each on 16 vCPUs (AMD EPYC).", "optB88-vdW single point on a slab in our DFT code, with a search for lower electronic states, 2 runs (88 to 90 atoms): 60 to 134 s each on 16 vCPUs (AMD EPYC, Intel Xeon).", "RPBE single point on a slab in our DFT code, with a search for lower electronic states, 2 runs (88 to 90 atoms): 63 to 99 s each on 16 vCPUs (AMD EPYC, Intel Xeon).", "rev-vdW-DF2 force constants of an adsorbate by finite differences in our DFT code (90 atoms): 417 s on 16 vCPUs (Intel Xeon)."]}